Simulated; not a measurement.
{"formula": "CaTe2O5", "space_group": "Pbcn", "property": "effective masses", "method": {"name": "r²SCAN without spin–orbit coupling or phonons, as the bare bands' conductivity masses, averaged over each edge's carriers at 300 K", "program": "The DFT code and BoltzTraP2 26.3.1", "known_error": "In our tests against HSE06 with spin–orbit coupling, r²SCAN's mean masses were 8% off for the electrons of 12 semiconductors and 13% off for the holes of nine, which were mostly too light."}, "notes": ["A carrier's mass is the harmonic mean over directions.", "The distance to the next band is the least at one k-point, among the states within 0.1 eV of the edge.", "Spin–orbit coupling on its heavy atoms can change the masses markedly.", "The remaining notes are on the crystal's structure and ground state.", "The gap in r²SCAN is typically 20 to 30% too narrow, by our tests."], "structure": {"cell": {"a": 7.443, "b": 11.475, "c": 6.545}, "sites": [["Ca", "4c", 0, 0.057, 0.25], ["Te", "8d", 0.1276, 0.3415, 0.0295], ["O", "4c", 0, 0.4262, 0.25], ["O", "8d", 0.1654, 0.0699, 0.5503], ["O", "8d", 0.1962, 0.2145, 0.1856]], "relaxed_in": "r²SCAN", "starting_structure": "a calculated one from the Alexandria database"}, "values": {"electron_mass_mₑ": 1.0, "electron_masses_by_direction_mₑ": {"along c": 0.71, "along b": 1.1, "along a": 1.8}, "electron_density_of_states_mass_mₑ": 1.1, "effective_density_of_conduction_states_at_300_K_per_cm3": 2.9e+19, "conduction_bottom_at": "Γ", "distance_to_the_next_conduction_band_eV": 0.42, "hole_mass_mₑ": 1.0, "hole_masses_by_direction_mₑ": {"along c": 0.47, "along a": 2.3, "along b": 3.0}, "hole_density_of_states_mass_mₑ": 1.4, "effective_density_of_valence_states_at_300_K_per_cm3": 4.1e+19, "valence_top_at": "Γ", "distance_to_the_next_valence_band_eV": 0.0}, "ground_state": {"method": "r²SCAN", "program": "dft", "energy_above_hull_meV_per_atom": 28, "magnetic_order": "none"}, "notes_on_the_results": {"notes": ["The remaining notes are on the crystal's structure and ground state.", "The crystal lies 28 meV per atom above another structure of this formula, a measured one (COD 2016767) in space group P2_1/c."]}, "run_times": {"this_property": ["r²SCAN single point with band energies, 6 runs (32 atoms, 18 k-points): from 10 s (bands at 31 k-points) to 1.8 min (bands at 320 k-points) on 16 vCPUs, summing to 5.7 min.", "BoltzTraP2, band interpolation and Boltzmann transport (32 atoms, 6 bands, 349 irreducible k-points): 7 s on 4 vCPUs (AMD EPYC).", "Together these used 92 vCPU-minutes."]}}